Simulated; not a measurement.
{"fragment": "Mo((CH3)3CN)2", "formula": "MoC8H18N2", "face": "hexagonal MoSi₂(10-11)", "about": "Part of a network of reactions for the thermal atomic layer deposition of MoSi2 on itself. The slab was cut from the crystal at rev-vdW-DF2's lattice (a = 4.612, c = 6.600 Å), and is 6.8 Å thick, with its lowest 45% of atoms held and Si outermost. In rev-vdW-DF2 it had the lowest surface energy, by only 0.7%, of 24 endings of 6 low-index faces that aren't polar, each in its smallest cell, at chemical potentials midway between those of the film's equilibria with its two neighbouring solids. In rev-vdW-DF2's tests of this slab with Cl, CO and an adatom, a finer k-mesh than the energies' moved an energy of adsorption by up to 0.02 eV (1.5%), a wider cell (where the site was the same) by 0.02 eV (1.3%), and more held layers by 0.03 eV (2.0%), where the percentages are of those energies' mean size. The solid MoSi2 of a cycle's reactions is the usual form, against which this one's static energy is +0.028 eV an atom in rev-vdW-DF2. The film is taken to be this form of the crystal, though it may grow in another, or be amorphous.", "method": "Plane-wave PAW DFT. rev-vdW-DF2 made the structures and vibrations, from starts that learned potentials proposed, and r²SCAN+rVV10, optB88-vdW and RPBE are single points on those structures. optB88-vdW is close kin to rev-vdW-DF2, so their agreement shows little, and RPBE has no dispersion, so it binds large fragments too weakly. A star marks what is adsorbed. Each fragment is alone in its cell on a clean face, where a film that grows is crowded and rough. Energies are electronic, with no zero-point energy unless they say so. The slab is Mo30Si70, with its lowest 45 atoms held, in a cell of 1.78 nm² by 25 Å, with a dipole correction. Its k-mesh is 2×2 shifted for structures and 2×2 shifted for energies, which are extrapolated from a Gaussian smearing of 0.2 eV. Each energy had a search for lower electronic states. rev-vdW-DF2's also tested for a magnet, and the other methods have spin only where it found one. Free molecules and solids were relaxed in rev-vdW-DF2 too, in cells and meshes of their own, and each method has one cutoff for them and the slab. Atoms count as bonded within 1.22 times the sum of their covalent radii plus 0.1 Å, and hollows of different stacking aren't told apart. Wavenumbers are with the slab held still, so by the reduced mass the stretch of a bond to one of its atoms is too low, by up to about half where that atom is much the lighter.", "search": "The learned potential PET-MAD relaxed 112 starts, which were made by docking it at random sites. It then tried 96 changes to the lowest. Another learned potential relaxed 144 more starts. DFT relaxed 4 of the proposed structures.", "known_errors": ["Against 9 binding energies of H, O and small molecules on Ru, Rh and Ir, derived from measurements, the mean absolute error was 0.33 eV (29% of the mean size) in rev-vdW-DF2, 0.49 (43%) in r²SCAN+rVV10, 0.33 (29%) in optB88-vdW and 0.29 (25%) in RPBE. In rev-vdW-DF2, all of them were too strong. RPBE's error is mostly that of NH₃ and two alkanes, which it binds too weakly or not at all. In rev-vdW-DF2, 7 differences between them of over 0.2 eV (0.61 on average) were 25% off, and 100% had the right sign. So rev-vdW-DF2 missed our pass mark (0.2 eV and 25%, with differences under 50% off and 85% right in sign). Trends between faces are barely tested. No measured case had a halogen, a precursor or a large ligand, or was on Mo or a compound.", "In all 26 whole reactions that were checked against tabulated enthalpies (of metal halides, carbonyls and RuO₄), all four methods put the way from the gaseous precursor to the film too far uphill, by a mean 1.6 to 1.9 eV a molecule (47% to 57% of the mean size). Their spread doesn't show this error, and how it's shared among the steps is unknown.", "A random 75 early fragments were searched again, about three times as hard and from another seed. In rev-vdW-DF2 that found a state over 0.1 eV lower (3% of a mean formation energy) in 6 of them, by at most 0.8 eV. The larger ones among them had had about 50 to 65 starts on PET-MAD, where later ones have 112."], "first_starts_that_became_something_else_on_PET-MAD": {"Mo((CH3)3CN)* + (CH3)3CN*": 2}, "formation_energy_eV": {"reaction": "Mo(solid) + 8 CH4(g) + 2 NH3(g) → Mo((CH3)3CN)2* + 10 H2(g)", "rev-vdW-DF2": 4.38, "r²SCAN+rVV10": 4.84, "optB88-vdW": 4.17, "RPBE": 7.87, "range": "3.70 eV, 70% of their mean size (0.67 eV without RPBE)", "signs": "agree"}, "in_rev-vdW-DF2": {"bonded": "Mo to 1 Mo and 3 Si; N to 1 Mo and 1 Si; N to 1 Si", "bonds_to_the_slab_Å": {"Mo1–Si(s)": [2.38, 2.45, 2.7], "Mo1–Mo(s)": [2.7], "N15–Si(s)": [1.81], "N15–Mo(s)": [2.27], "N29–Si(s)": [1.74]}, "own_bonds_Å": {"C2–C6": 1.53, "Mo1–C7": 2.63, "C6–C7": 1.53, "C6–C11": 1.52, "Mo1–N15": 2.15, "C6–N15": 1.53, "C16–C20": 1.54, "C20–C21": 1.54, "C20–C25": 1.53, "Mo1–N29": 1.99, "C20–N29": 1.48}, "bader_charge_e": -1.56, "bader_charges_e": {"Mo1": 0.77, "C2": -0.0, "C6": 0.31, "C7": -0.05, "C11": 0.01, "N15": -1.49, "C16": 0.01, "C20": 0.36, "C21": 0.02, "C25": 0.02, "N29": -1.52}, "work_function_eV": {"clean": 5.08, "with_it": 4.03}, "d_band_centre_of_the_bonded_atoms_when_clean_eV": -0.1, "largest_move_of_a_slab_atom_Å": 0.54, "poses_and_their_eV_above_it_on_the_structures_mesh": [["Mo to 1 Mo and 3 Si; N to 1 Mo and 1 Si; N to 1 Si", 0.0], ["Mo to 1 Mo and 4 Si; N to 1 Mo and 1 Si; N to 1 Si", 0.21], ["Mo to 1 Mo and 4 Si; N to 1 Si (×2)", 0.25]], "structure_Å": "Mo1 0.00 0.00 0.93; C2 3.85 -0.29 2.67; H3 4.74 -0.06 2.07; H4 3.69 -1.38 2.64; H5 4.07 -0.02 3.72; C6 2.62 0.49 2.19; C7 1.45 0.15 3.12; H8 1.65 0.38 4.17; H9 0.55 0.79 2.89; H10 1.20 -0.93 3.06; C11 2.92 1.98 2.26; H12 3.76 2.24 1.60; H13 3.19 2.26 3.29; H14 2.05 2.58 1.96; N15 2.14 0.03 0.81; C16 -3.82 -0.26 2.87; H17 -3.64 0.83 2.83; H18 -4.47 -0.53 2.03; H19 -4.34 -0.50 3.81; C20 -2.48 -1.03 2.81; C21 -2.73 -2.54 2.78; H22 -1.78 -3.09 2.70; H23 -3.24 -2.86 3.71; H24 -3.36 -2.83 1.93; C25 -1.65 -0.67 4.04; H26 -0.72 -1.25 4.08; H27 -1.42 0.41 4.07; H28 -2.22 -0.91 4.95; N29 -1.77 -0.64 1.57; Mo(s) 1.44 0.94 -1.16; Si(s) -0.04 -1.39 -1.09; Si(s) -2.44 -0.63 -0.04; Si(s) -0.72 2.08 0.03; Si(s) 3.05 -1.32 0.03"}, "run_times": ["a search for a fragment's poses with the learned potential PET-MAD (129 atoms): 1,147 s on 16 vCPUs (AMD EPYC).", "relaxations with a learned potential, and not DFT (129 atoms): 36 s on one shared H100.", "rev-vdW-DF2 relaxation of a slab, 5 runs (100 to 129 atoms): 159 to 1,665 s each on 16 vCPUs (AMD EPYC, Intel Xeon).", "rev-vdW-DF2 single point on a slab, with a search for lower electronic states, 3 runs (100 to 129 atoms): 22 to 280 s each on 16 vCPUs (AMD EPYC, Intel Xeon).", "r²SCAN+rVV10 single point on a slab, with a search for lower electronic states, 2 runs (100 to 129 atoms): 117 to 137 s each on 16 vCPUs (AMD EPYC).", "optB88-vdW single point on a slab, with a search for lower electronic states, 2 runs (100 to 129 atoms): 34 to 68 s each on 16 vCPUs (AMD EPYC).", "RPBE single point on a slab, with a search for lower electronic states, 2 runs (100 to 129 atoms): 27 to 146 s each on 16 vCPUs (AMD EPYC, Intel Xeon).", "rev-vdW-DF2 force constants of an adsorbate by finite differences in the DFT code, 5 runs (129 atoms): 770 to 2,580 s each on 16 vCPUs (AMD EPYC, Intel Xeon)."]}